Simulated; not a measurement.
{"formula": "Ca(NH3)2(BH4)2", "space_group": "Pbcn", "property": "band gap under pressure", "method": {"name": "r²SCAN+rVV10, from cells of slightly less and more volume with the shape and atoms relaxed, at 0 K", "program": "dft", "known_error": "In our tests of r²SCAN on nine mostly stiff crystals without moments, the gap's dE/d ln V was on average 1.0 eV from the measured one and its dE/dP 7 meV per GPa, though a soft crystal's error per GPa can be many times that."}, "notes": ["Its molecules, chains or layers are only weakly bound to one another, so the modulus, and any slope per GPa, is rough.", "The remaining notes are on the crystal's structure and ground state.", "The gap in r²SCAN+rVV10 is typically 20 to 30% too narrow, by our tests."], "caution": "Some of these results are doubtful; see the notes after them.", "structure": {"cell": {"a": 6.371, "b": 8.074, "c": 12.039}, "sites": [["Ca", "4c", 0, 0.2483, 0.25], ["B", "8d", 0.2309, 0.4714, 0.6583], ["N", "8d", 0.2571, 0.2553, 0.9133], ["H", "8d", 0.0953, 0.4534, 0.1083], ["H", "8d", 0.1136, 0.2933, 0.886], ["H", "8d", 0.1022, 0.0193, 0.1085], ["H", "8d", 0.177, 0.3263, 0.6658], ["H", "8d", 0.2335, 0.1434, 0.9498], ["H", "8d", 0.2054, 0.1674, 0.4771], ["H", "8d", 0.2425, 0.0254, 0.7523]], "relaxed_in": "r²SCAN+rVV10", "starting_structure": "a calculated one from the Materials Project"}, "values": {"gap_slope_with_pressure_meV_per_GPa": 41.6, "gap_slope_with_log_volume_eV": -0.86, "least_direct_gap_slope_with_log_volume_eV": -0.86, "hydrostatic_bulk_modulus_GPa": 20.6}, "ground_state": {"method": "r²SCAN+rVV10", "program": "dft", "energy_above_hull_meV_per_atom": 0, "band_gap_eV": 6.15, "magnetic_order": "none"}, "notes_on_the_results": {"notes": ["With 2% less and more volume (steps of 0.02 in ln V), and the shape and atoms relaxed, the pressure changes by +0.44 and −0.39 GPa, which is a bulk modulus of 20.6 GPa. Each 1% of volume changes a by 0.34%, b by 0.30% and c by 0.36%.", "The r²SCAN+rVV10 gap changes by +13 meV when squeezed and by −21 meV when stretched, so dE/d ln V is −0.86 eV and dE/dP is 41.6 meV per GPa. The two sides differ, so that slope is rough.", "The gap stays direct, so the least direct gap has nearly the same slope.", "A slope of under 1 eV in the volume is within the method's error, so even its sign is unsure."]}, "run_times": {"this_property": ["r²SCAN+rVV10 relaxation in a fixed cell, 6 runs (76 atoms, 72 k-points): from 19 s (1 step) to 60 s (7 steps) on 16 vCPUs (AMD EPYC), summing to 3.5 min.", "r²SCAN+rVV10 single point with band energies, 3 runs (76 atoms, 18 k-points, bands at 33 k-points): 16 to 18 s each on 16 vCPUs (AMD EPYC), summing to 51 s.", "Together these used 70 vCPU-minutes."]}}